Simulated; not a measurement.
{"formula": "Sc4BiSe2", "space_group": "Cmcm", "property": "relaxed structure and formation energy", "method": {"name": "r²SCAN", "program": "our DFT code", "known_error": "On compounds other than oxides and halides in our tests, it missed measured formation enthalpies by 0.06 eV per atom and volumes by 1.6% on average. Its competing phases and elements may have used any of our builds. Put on one zero, their energies agreed within 0.13 meV per atom in nine of ten, but about one magnetic run in fifty ended in another state."}, "notes": ["A learned potential took the relaxation's first steps, and DFT finished it. No distortion of lower symmetry was looked for, except any that an order of spins or orbitals brings, so the crystal may be unstable against one.", "The values with spin–orbit coupling rest on a further run, with no atom moved. All the others leave it out. In our tests on six compounds, our DFT code and VASP differed by 0.01 eV per atom on average in the coupling's effect on the formation energy.", "The hull is built from a list of measured and predicted phases of these elements, in the same method. Most of those were relaxed by a learned potential and then loosely by DFT, which in a few left the potential's cell as it was.", "In our tests the cohesive energies of 22 transition metals missed by 0.4 eV per atom on average, and a compound carries its elements' errors in proportion.", "Without spin–orbit coupling, which lowers free atoms of Tl, Pb, Bi and Po, the cohesive energy is too high.", "The states at the Fermi level are averaged over about 0.1 eV.", "A label such as Sc1 counts that element's sites, in the structure's order.", "The formation energy is relative to hcp Sc (ferromagnetic in r²SCAN, unlike the real metal; the moments lower that metal by about 40 meV per Sc atom), rhombohedral Bi and trigonal Se.", "Our list of phases has no other structure of this formula, so none was compared."], "structure": {"cell": {"a": 3.942, "b": 12.678, "c": 12.73}, "sites": [["Sc", "4a", 0, 0, 0], ["Sc", "4c", 0, 0.4301, 0.25], ["Sc", "8f", 0, 0.2627, 0.6226], ["Bi", "4c", 0, 0.1044, 0.25], ["Se", "8f", 0, 0.3659, 0.0564]], "relaxed_in": "r²SCAN", "before_relaxation": {"source": "a calculated one from the Alexandria database", "space_group": "Cmcm", "cell": {"a": 3.952, "b": 12.675, "c": 12.822}, "sites": [["Sc", "4a", 0, 0, 0], ["Sc", "4c", 0, 0.4278, 0.25], ["Sc", "8f", 0, 0.2634, 0.6226], ["Bi", "4c", 0, 0.1035, 0.25], ["Se", "8f", 0, 0.3655, 0.0563]]}}, "values": {"formation_energy_eV_per_atom": -1.281, "energy_above_hull_meV_per_atom": 51, "cohesive_energy_eV_per_atom": 4.63, "band_gap_eV": 0.0, "states_at_fermi_level_per_eV_per_atom": 0.55, "unenhanced_sommerfeld_coefficient_mJ_per_K2_per_mol_of_atoms": 1.31, "density_g_per_cm3": 5.71, "volume_Å3_per_atom": 22.72, "magnetic_order": "none", "formation_energy_with_spin_orbit_eV_per_atom": -1.269, "band_gap_with_spin_orbit_eV": 0.0, "states_at_fermi_level_with_spin_orbit_per_eV_per_atom": 0.56, "dimensions_of_bonding": 3, "is_polar": false, "nearest_neighbours_Å": {"Sc–Se": 2.6, "Sc–Bi": 2.96}, "neighbours": {"Sc1": "4 Se at 2.70 Å, 2 Bi at 3.45 Å and 2 Sc at 3.68 Å [ScSe₄ square, angles 86 to 94°]", "Sc2": "2 Se at 2.60 Å (143° apart), 2 Bi at 2.96 Å and 4 Sc at 3.53 Å", "Sc3": "3 Se (1 at 2.63 and 2 at 2.69 Å), 2 Bi at 3.06 Å and 6 Sc at 3.24 to 3.70 Å", "Bi": "8 Sc (2 at 2.96, 4 at 3.06 and 2 at 3.45 Å)", "Se": "6 Sc at 2.60 to 2.70 Å [SeSc₆ octahedron, angles 84 to 95°]"}, "shortest_distances_of_other_pairs_Å": {"Bi–Bi": 3.94}, "lowest_mixture_of_other_formulas": [{"formula": "ScSe", "space_group": "P6_3/mmc", "share_of_atoms": 0.571, "formation_energy_eV_per_atom": -1.836, "structure_is_by_analogy": true}, {"formula": "Sc2Bi", "space_group": "P4/nmm", "share_of_atoms": 0.429, "formation_energy_eV_per_atom": -0.66, "structure_is_by_analogy": true}], "energy_above_that_mixture_meV_per_atom": 51}, "notes_on_the_results": {"notes": ["Through its 4 Se, Sc1 shares edges with 4 Sc, and corners with 12 Sc (Sc–Se–Sc 93 to 177°). Through its 2 Se, Sc2 shares corners with 10 Sc (Sc–Se–Sc 84 to 168°). Through its 3 Se, Sc3 shares edges with 3 Sc, and corners with 9 Sc (Sc–Se–Sc 84 to 177°). That count leaves out Bi.", "The ScSe in the mixture lies 33 meV per atom below a measured form, which is in space group Fm-3m (COD 1537916).", "No lower state came from starting with parallel or opposed spins."]}, "run_times": {"relaxation_and_ground_state": ["The learned potential PET-MAD, first guess at the structure, which DFT may not use (14 atoms): 10 s on 4 vCPUs (Intel Xeon).", "Our DFT code, r²SCAN single point, 11 runs: from 21 s (14 atoms, 96 k-points, light settings) to 98 s (28 atoms, 48 k-points, spin-polarised, light settings) on 4 vCPUs (Intel Xeon), summing to 7.7 min.", "Our DFT code, r²SCAN relaxation (14 atoms, 180 k-points, 6 steps): 43 s on 4 vCPUs (Intel Xeon 6975P-C).", "Our DFT code, r²SCAN single point with band energies (14 atoms, 180 k-points, bands at 124 k-points): 58 s on 4 vCPUs (Intel Xeon 6975P-C).", "Our DFT code, r²SCAN single point with density of states (14 atoms, 96 k-points, 768-point k-mesh for the density of states): 31 s on 4 vCPUs (AMD EPYC 9R45).", "Our DFT code, r²SCAN+SOC single point with density of states (14 atoms, 96 k-points, 768-point k-mesh for the density of states): 61 s on 16 vCPUs (AMD EPYC).", "Together these used 56 vCPU-minutes."]}}